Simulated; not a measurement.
{"formula": "CrRh", "space_group": "Cmmm", "property": "plasma frequency and Fermi velocity", "method": {"name": "r²SCAN", "program": "The DFT code and BoltzTraP2 26.3.1", "known_error": "In our tests on 28 metals, its plasma frequencies missed the measured ones by 13% in the median and were mostly too high, most of all in the magnets Fe and FeSn, at 1.7 and 2.6 times the measured."}, "notes": ["BoltzTraP2 interpolated the bands from 308 irreducible k-points. The sums over the Fermi surface are at 300 K, without spin–orbit coupling. The plasma frequency is Drude's, unscreened. All electrons are taken to have one mean free path λ, which isn't calculated. Correlations that make electrons heavier are left out.", "These are the figures of the magnetic order that is given, and can change much with that order.", "The remaining notes are on the crystal's structure and ground state.", "r²SCAN can give a metal moments that are too large, or that the real one lacks, and can choose the wrong order.", "r²SCAN's large moments on Cr made several metals' volumes over 5% too large in our tests."], "values": {"plasma_frequency_eV": 4.21, "rms_fermi_velocity_1e5_m_per_s": 3.39, "resistivity_times_mean_free_path_1e-16_ohm_m2": 10.1, "lowest_plasma_frequency_eV": 3.09, "highest_plasma_frequency_eV": 4.67, "resistivity_times_mean_free_path_along_best_axis_1e-16_ohm_m2": 8.23, "resistivity_times_mean_free_path_along_worst_axis_1e-16_ohm_m2": 17.8}, "structure": {"cell": {"a": 5.892, "b": 6.646, "c": 2.758}, "sites": [["Cr", "4g", 0.2082, 0, 0], ["Rh", "4j", 0, 0.289, 0.5]], "relaxed_in": "r²SCAN", "starting_structure": "a calculated one from the Alexandria database"}, "ground_state": {"method": "r²SCAN", "program": "dft", "energy_above_hull_meV_per_atom": 0, "magnetic_order": "antiferromagnetic"}, "notes_on_the_results": {"notes": ["The plasma frequency is 4.67 eV along b, 4.66 along c and 3.09 along a, with a root mean square of 4.21. On their own k-mesh, these sums have 0.80 states per eV and atom at the Fermi level.", "The resistivity times λ is 8.23 × 10⁻¹⁶ Ω m² along b, 8.36 along c and 17.8 along a, with a harmonic mean of 10.1."]}, "run_times": {"this_property": ["r²SCAN single point with band energies, 3 runs (8 atoms, 864 k-points, spin-polarised): from 17 s (bands at 125 k-points) to 26 s (bands at 320 k-points) on 16 vCPUs (AMD EPYC), summing to 65 s.", "BoltzTraP2, band interpolation and Boltzmann transport, 2 runs (8 atoms, 16 bands): 6 s (125 irreducible k-points) and 10 s (308 irreducible k-points) on 4 vCPUs (AMD EPYC).", "Together these used 18 vCPU-minutes."]}}